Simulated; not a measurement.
{"step": "Ru(dmpd)* + H* → Ru* + Hdmpd*", "abbreviations": {"dmpd": "2,4-dimethylpentadienyl, C7H11", "Hdmpd": "2,4-dimethyl-1,3-pentadiene, C7H12"}, "face": "Ru(0001)", "about": "Part of a network of reactions for the thermal atomic layer deposition of Ru on itself. The slab was cut from the crystal at rev-vdW-DF2's lattice (a = 2.711, c = 4.276 Å), and is 6.4 Å thick, with its lowest 50% of atoms held. In rev-vdW-DF2's tests of this slab with Cl, CO and an adatom, a finer k-mesh than the energies' moved an energy of adsorption by up to 0.01 eV (0.5%), a wider cell (where the site was the same) by 0.01 eV (0.6%), and more held layers by 0.07 eV (3.3%), where the percentages are of those energies' mean size.", "method": "Plane-wave PAW DFT in our DFT code. rev-vdW-DF2 made the structures and vibrations, from starts that learned potentials proposed, and r²SCAN+rVV10, optB88-vdW and RPBE are single points on those structures. optB88-vdW is close kin to rev-vdW-DF2, so their agreement shows little, and RPBE has no dispersion, so it binds large fragments too weakly. A star marks what is adsorbed. Each fragment is alone in its cell on a clean face, where a film that grows is crowded and rough. Energies are electronic, with no zero-point energy unless they say so. The slab is Ru64, with its lowest 32 atoms held, in a cell of 1.02 nm² by 25 Å, with a dipole correction. Its k-mesh is 2×2 shifted for structures and 3×3 shifted for energies, which are extrapolated from a Gaussian smearing of 0.2 eV. Each energy had a search for lower electronic states. rev-vdW-DF2's also tested for a magnet, and the other methods have spin only where it found one. Wavenumbers are with the slab held still, so by the reduced mass the stretch of a bond to one of its atoms is too low, by up to about half where that atom is much the lighter. Reactants and products are each at their lowest found, and apart, from runs that aren't among those timed here. Atoms count as bonded within 1.22 times the sum of their covalent radii plus 0.1 Å, and hollows of different stacking aren't told apart.", "search": "The learned potential PET-MAD began 32 scans, and refined the lowest, which it also tried at 24 other places. Another learned potential climbed from 32 copies of the lowest tops. DFT tried 2 of the lowest paths, and a lower one may exist. Moves between sites and conformers are taken to be faster than the step. One calculator jumped between all these structures, which is the likely cause of any warning on its trajectory's energy.", "known_errors": ["Against 15 barriers of small molecules on Ru, Rh, Ir and NiAl, derived from measurements (three are those of functionals that match molecular beams, one of them RPBE), the mean absolute error was 0.41 eV (46% of the mean size) in rev-vdW-DF2, 0.50 (55%) in r²SCAN+rVV10, 0.35 (39%) in optB88-vdW and 0.16 (18%) in RPBE. On average rev-vdW-DF2 put the 7 from the gas 0.56 eV (77%) too low, the 5 splittings on the surface 0.29 eV (31%) too low and the 3 recombinations 0.28 eV (22%) too high. In rev-vdW-DF2, 29 differences between them of over 0.2 eV (0.87 on average) were 58% off, and 86% had the right sign. So rev-vdW-DF2 missed our pass mark (0.2 eV and 25%, with differences under 50% off and 85% right in sign). RPBE met it. Trends between faces are barely tested. No measured case had a halogen, a precursor or a large ligand, or was on Mo or a silicide.", "In all 26 whole reactions that were checked against tabulated enthalpies (of metal halides, carbonyls and RuO₄), all four methods put the way from the gaseous precursor to the film too far uphill, by a mean 1.6 to 1.9 eV a molecule (47% to 57% of the mean size). Their spread doesn't show this error, and how it's shared among the steps is unknown.", "A random 162 steps were searched again on PET-MAD alone, about three times as hard and from another seed. In rev-vdW-DF2 its top was over 0.1 eV lower (about 14% of a typical barrier) in 24, and that much higher in 11. Only 10 of the lower ones were converged saddles that lead to the products, and those were at most 0.5 eV lower.", "As a test of the program alone, VASP made r²SCAN+rVV10 single points on the same structures for 1099 steps of smaller fragments without spin. Its barriers differed from our DFT code's by a mean 0.004 eV (0.6% of their mean size), and by at most 0.03."], "outcome": "The top is a saddle that was converged on DFT's forces, with a negative curvature along its mode. DFT relaxations from its two sides gave the structures before and after it. Those could stop at 0.05 eV/Å, so either may be a shelf and no true minimum. It's the highest point of a path of several stages, not all of which DFT followed.", "top_above_the_reactants_eV": {"rev-vdW-DF2": 1.27, "r²SCAN+rVV10": 1.37, "optB88-vdW": 1.17, "RPBE": 1.57, "range": "0.40 eV, 30% of their mean size (0.20 eV without RPBE)"}, "reaction_energy_eV": {"rev-vdW-DF2": 0.21, "r²SCAN+rVV10": 0.27, "optB88-vdW": 0.2, "RPBE": 0.42, "range": "0.22 eV, 80% of their mean size (0.07 eV without RPBE)", "signs": "agree"}, "rates": {"about": "By transition-state theory, at kT/h over the highest in free energy of the top and the two sides, with no tunnelling, diffusion or count of equivalent paths. Where two fragments meet, a constant is per site, and is to be multiplied by both coverages. The adsorbate's atoms vibrate harmonically on a rigid slab, with imaginary modes and those under 50 cm⁻¹ raised to that, which understates the entropy of what is loosely bound.", "°C": [200, 300, 400], "forward": {"rev-vdW-DF2_zero_point_change_to_the_top_eV": 0.12, "rev-vdW-DF2_prefactor_over_the_top_at_300_°C_per_s": "3.0e+12", "log10_rate_constant_per_s": {"rev-vdW-DF2": [-2.4, 0.2, 2.0], "r²SCAN+rVV10": [-3.4, -0.6, 1.3], "optB88-vdW": [-1.3, 1.1, 2.8], "RPBE": [-5.6, -2.4, -0.2], "range": [4.3, 3.5, 3.0], "range_without_RPBE": [2.1, 1.7, 1.5]}}, "backward": {"rev-vdW-DF2_zero_point_change_to_the_top_eV": 0.02, "rev-vdW-DF2_prefactor_over_the_top_at_300_°C_per_s": "2.7e+12", "log10_rate_constant_per_s": {"rev-vdW-DF2": [0.9, 2.9, 4.4], "r²SCAN+rVV10": [0.5, 2.6, 4.1], "optB88-vdW": [1.8, 3.7, 5.0], "RPBE": [-0.1, 2.1, 3.7], "range": [1.9, 1.6, 1.3], "range_without_RPBE": [1.3, 1.1, 0.9]}}}, "in_rev-vdW-DF2": {"apart": {"Ru(dmpd)*": "Ru to 4 Ru; C to 1 Ru; C to 3 Ru", "H*": "H to 3 Ru", "Ru*": "Ru to 3 Ru", "Hdmpd*": "C to 2 Ru (×2); C to 1 Ru (×2)"}, "along_the_path": {"before": {"eV_against_the_top_on_the_structures_mesh": -0.13, "parting_Ru1–C13_Å": 2.51, "forming_C13–H20_Å": 1.13, "bonded": "Ru to 3 Ru; C to 1 Ru (×3)"}, "top": {"eV_against_the_top_on_the_structures_mesh": 0.0, "parting_Ru1–C13_Å": 2.79, "forming_C13–H20_Å": 1.12, "bonded": "Ru to 3 Ru; C to 1 Ru (×3)"}, "after": {"eV_against_the_top_on_the_structures_mesh": -0.92, "parting_Ru1–C13_Å": 4.96, "forming_C13–H20_Å": 1.1, "bonded": "Ru to 3 Ru; C to 2 Ru (×2); H to 1 Ru; C to 1 Ru (×2)"}}, "at_the_top": {"bonds_to_the_slab_Å": {"Ru1–Ru(s)": [2.35, 2.36, 2.42], "C2–Ru(s)": [2.22], "C5–Ru(s)": [2.45], "C10–Ru(s)": [2.17]}, "own_bonds_Å": {"C2–C5": 1.42, "C5–C6": 1.51, "C5–C10": 1.46, "C10–C12": 1.47, "C12–C13": 1.52, "C12–C16": 1.52}, "bader_charge_e": -0.4, "bader_charges_e": {"Ru1": -0.04, "C2": -0.14, "C5": -0.07, "C6": -0.01, "C10": -0.13, "C12": -0.09, "C13": 0.01, "C16": 0.01}, "work_function_eV": {"clean": 5.3, "with_it": 3.82}, "d_band_centre_of_the_bonded_atoms_when_clean_eV": -1.46, "largest_move_of_a_slab_atom_Å": 0.21, "wavenumbers_cm-1": "59i 65 75 111 116 147 158 197 209 236 269 292 309 324 350 382 401 419 440 547 579 705 743 830 841 872 910 922 954 964 989 1003 1026 1114 1192 1246 1323 1325 1351 1358 1365 1367 1383 1401 1430 1444 1449 1460 2639 2693 2699 2863 2866 2898 2981 2984 2991 3010 3029 3127", "structure_Å": "Ru1 0.00 0.00 1.72; C2 -5.37 -3.51 2.28; H3 -4.45 -4.03 2.50; H4 -6.26 -4.02 2.65; C5 -5.44 -2.08 2.26; C6 -6.75 -1.47 2.69; H7 -6.65 -1.09 3.73; H8 -7.59 -2.17 2.65; H9 -7.04 -0.54 2.12; C10 -4.36 -1.10 2.20; H11 -4.69 -0.12 2.55; C12 -2.91 -1.29 2.34; C13 -2.33 -0.19 3.23; H14 -2.75 -0.29 4.25; H15 -2.56 0.82 2.87; C16 -2.39 -2.65 2.78; H17 -1.30 -2.63 2.91; H18 -2.86 -2.94 3.75; H19 -2.59 -3.51 2.10; H20 -1.23 -0.30 3.40; Ru(s) -0.08 1.65 0.04; Ru(s) 1.37 -0.91 0.03; Ru(s) -1.58 -0.92 0.14; Ru(s) -5.52 -3.21 0.08; Ru(s) -4.15 -0.85 0.06"}}, "run_times": ["a search for a fragment's poses with the learned potential PET-MAD (83 atoms): 291 s on 16 vCPUs (AMD EPYC).", "a search for a step's saddles with the learned potential PET-MAD (84 atoms): 1,575 s on 16 vCPUs (AMD EPYC).", "rev-vdW-DF2 search for a saddle and its ends in our DFT code, with the learned potential PET-MAD choosing the steps, 2 runs (84 atoms): 394 to 3,604 s each on 16 vCPUs (AMD EPYC).", "rev-vdW-DF2 relaxation of a slab in our DFT code (64 atoms): 29 s on 16 vCPUs (AMD EPYC).", "rev-vdW-DF2 single point on a slab in our DFT code, with a search for lower electronic states, 3 runs (64 to 84 atoms): 18 to 319 s each on 16 vCPUs (AMD EPYC).", "r²SCAN+rVV10 single point on a slab in our DFT code, with a search for lower electronic states, 2 runs (64 to 84 atoms): 115 to 181 s each on 16 vCPUs (AMD EPYC).", "optB88-vdW single point on a slab in our DFT code, with a search for lower electronic states, 2 runs (64 to 84 atoms): 35 to 49 s each on 16 vCPUs (AMD EPYC).", "RPBE single point on a slab in our DFT code, with a search for lower electronic states, 2 runs (64 to 84 atoms): 31 to 39 s each on 16 vCPUs (AMD EPYC).", "searches for saddles and their ends with a learned potential, and not DFT (84 atoms): 21 s on one shared H100.", "rev-vdW-DF2 force constants of an adsorbate by finite differences in our DFT code, 4 runs (84 atoms): 369 to 419 s each on 16 vCPUs (AMD EPYC)."]}